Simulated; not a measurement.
{"formula": "Ra2YbBiO6", "space_group": "Fm-3m", "property": "effective masses", "method": {"name": "r²SCAN without spin–orbit coupling or phonons, as the bare bands' conductivity masses, averaged over each edge's carriers at 300 K", "program": "The DFT code and BoltzTraP2 26.3.1"}, "notes": ["The distance to the next band is the least at one k-point, among the states within 0.1 eV of the edge.", "The masses are averaged over magnetic domains.", "Spin–orbit coupling on its heavy atoms can change the masses markedly.", "The moments are held in their order, which a real crystal may have lost at 300 K. Another order, even of nearly the same energy, can halve or double a heavy mass.", "The remaining notes are on the crystal's structure and ground state.", "Nearly all the compounds of Ra from which the hull is built are copies of like elements' compounds, so a missing competing phase is likelier than usual.", "r²SCAN binds trivalent Yb too weakly, by about 0.6 eV for each Yb atom beyond its usual error, and divalent YbCl₂ by 0.4, in our tests against measurement. It also puts Yb's filled 4f levels too high, which narrows the gap of a compound of divalent Yb or closes it.", "Beside the open 4f shell of trivalent Ce, Eu or Yb, the gap in r²SCAN usually opens at the 4f levels, and was 4 to 8 times too narrow in our tests on five oxides.", "With spin–orbit coupling a gap in r²SCAN is usually too narrow, so it needn't be nearer the real one than the gap without.", "r²SCAN can choose the wrong magnetic order, or give one to a crystal that really has none."], "caution": "Some of these results are doubtful; see the notes after them.", "structure": {"cell": {"a": 8.632}, "sites": [["Ra", "8c", 0.25, 0.25, 0.25], ["Yb", "4a", 0, 0, 0], ["Bi", "4b", 0.5, 0.5, 0.5], ["O", "24e", 0.2554, 0, 0]], "relaxed_in": "r²SCAN", "starting_structure": "a guess, made by putting other elements into another crystal's structure, with its cell estimated from like compounds, by learned potentials and a fit to DFT's volumes"}, "values": {"electron_mass_mₑ": 6.2, "electron_density_of_states_mass_mₑ": 5.0, "effective_density_of_conduction_states_at_300_K_per_cm3": 2.8e+20, "distance_to_the_next_conduction_band_of_its_spin_eV": 1.27, "hole_mass_mₑ": 3.7, "hole_density_of_states_mass_mₑ": 5.1, "effective_density_of_valence_states_at_300_K_per_cm3": 2.9e+20, "distance_to_the_next_valence_band_of_its_spin_eV": 0.0}, "ground_state": {"method": "r²SCAN", "program": "dft", "energy_above_hull_meV_per_atom": 0, "magnetic_order": "antiferromagnetic", "kind_of_order_is_decided_in_this_method": false}, "notes_on_the_results": {"notes": ["HSE06 puts a band edge in another valley, so the masses may differ from these.", "The gap of these bands, 0.75 eV, is well under HSE06's, 3.16, so their edges may be other states than the real ones, or have other shapes.", "The magnetic cell is twice as large as the crystal's primitive cell. That folds the bands, so the next band can be the same one, brought from another wavevector.", "The remaining notes are on the crystal's structure and ground state.", "The crystal's relaxation began in space group C2/m with 10 atoms in the primitive cell, and ended within 0.03 Å of the higher symmetry of space group Fm-3m.", "The magnetic order is undecided, since the lowest states are too close to rank with confidence.", "The gap depends on the order: in r²SCAN and on the same k-points, another state, with a net moment of 1.0 μB per formula unit, has a gap that is 0.13 eV narrower."], "on_the_method": {"known_error": "We have no test on magnets or on bands as narrow as its electrons' and holes', whose masses depend strongly on the functional, and whose real carriers often hop as small polarons."}}, "run_times": {"this_property": ["r²SCAN single point with band energies, 5 runs (20 atoms, 108 k-points, spin-polarised): from 3.2 min (bands at 99 k-points) to 6.6 min (bands at 312 k-points) on 16 vCPUs (Intel Xeon), summing to 23 min.", "BoltzTraP2, band interpolation and Boltzmann transport (20 atoms, 10 bands, 477 irreducible k-points): 11 s on 4 vCPUs (AMD EPYC).", "Together these used 6.2 vCPU-hours."]}}